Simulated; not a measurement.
{"formula": "SrLaZn", "space_group": "I4mm", "property": "plasma frequency and Fermi velocity", "method": {"name": "r²SCAN", "program": "The DFT code and BoltzTraP2 26.3.1", "known_error": "In our tests on 28 metals, its plasma frequencies missed the measured ones by 13% in the median and were mostly too high, most of all in the magnets Fe and FeSn, at 1.7 and 2.6 times the measured."}, "notes": ["BoltzTraP2 interpolated the bands from 266 irreducible k-points. The sums over the Fermi surface are at 300 K, without spin–orbit coupling. The plasma frequency is Drude's, unscreened. All electrons are taken to have one mean free path λ, which isn't calculated. Correlations that make electrons heavier are left out.", "These are the figures of the magnetic order that is given, and can change much with that order."], "values": {"plasma_frequency_eV": 2.09, "rms_fermi_velocity_1e5_m_per_s": 2.87, "resistivity_times_mean_free_path_1e-16_ohm_m2": 33.1, "lowest_plasma_frequency_eV": 0.71, "highest_plasma_frequency_eV": 2.52, "resistivity_times_mean_free_path_along_best_axis_1e-16_ohm_m2": 23.2, "resistivity_times_mean_free_path_along_worst_axis_1e-16_ohm_m2": 230}, "structure": {"cell": {"a": 3.821, "c": 14.088}, "sites": [["Sr", "2a", 0, 0, 0], ["La", "2a", 0, 0, 0.261], ["Zn", "2a", 0, 0, 0.644]], "relaxed_in": "r²SCAN", "starting_structure": "a calculated one from the Alexandria database"}, "ground_state": {"method": "r²SCAN", "program": "dft", "energy_above_hull_meV_per_atom": null, "magnetic_order": "antiferromagnetic"}, "notes_on_the_results": {"notes": ["The plasma frequency is 2.52 eV in the ab plane and 0.71 along c, with a root mean square of 2.09. On their own k-mesh, these sums have 0.70 states per eV and atom at the Fermi level.", "The resistivity times λ is 23.2 × 10⁻¹⁶ Ω m² in the ab plane and 230 along c, with a harmonic mean of 33.1.", "The remaining notes are on the crystal's structure and ground state.", "Each spin is spread over several atoms or lies between them. The spin density's absolute value adds up to 0.45 μB per formula unit, and the moments within atomic spheres, without their signs, to 0.17. The state that counts as parallel spins has a net moment of 0.24 μB per formula unit. DFT often gives a metal weak moments that the real one lacks, so this one's may not be real."]}, "run_times": {"this_property": ["r²SCAN single point with band energies, 5 runs (6 atoms, 1,152 k-points, spin-polarised): from 2.2 min (bands at 110 k-points) to 12 min (bands at 320 k-points) on 4 vCPUs (Intel Xeon), summing to 28 min.", "BoltzTraP2, band interpolation and Boltzmann transport, 3 runs (6 atoms, 12 bands): from 3 s (56 irreducible k-points) to 5 s (110 irreducible k-points) on 4 vCPUs (AMD EPYC), summing to 12 s.", "Together these used 1.9 vCPU-hours."]}}